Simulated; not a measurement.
{"formula": "Cu3As", "space_group": "I-43d", "property": "relaxed structure and formation energy", "method": {"name": "r²SCAN", "program": "dft", "known_error": "On compounds other than oxides and halides in our tests, it missed measured formation enthalpies by 0.06 eV per atom and volumes by 1.6% on average. Its competing phases and elements may have used any of our builds. Put on one zero, their energies agreed within 0.13 meV per atom in nine of ten, but about one magnetic run in fifty ended in another state."}, "notes": ["A learned potential took the relaxation's first steps, and DFT finished it. No distortion of lower symmetry was looked for, except any that an order of spins or orbitals brings, so the crystal may be unstable against one.", "The hull is built from a list of measured and predicted phases of these elements, in the same method. Most of those were relaxed by a learned potential and then loosely by DFT, which in a few left the potential's cell as it was.", "In our tests the cohesive energies of 22 transition metals missed by 0.4 eV per atom on average, and a compound carries its elements' errors in proportion.", "The states at the Fermi level are averaged over about 0.1 eV.", "The formation energy is relative to fcc Cu and black As (not its usual form)."], "structure": {"cell": {"a": 9.572}, "sites": [["Cu", "48e", 0.0313, 0.1177, 0.6824], ["As", "16c", 0.0335, 0.0335, 0.0335]], "relaxed_in": "r²SCAN", "before_relaxation": {"source": "a measured one from the Crystallography Open Database", "space_group": "I-43d", "cell": {"a": 9.619}, "sites": [["Cu", "48e", 0.0293, 0.1202, 0.6876], ["As", "16c", 0.0298, 0.0298, 0.0298]]}}, "values": {"formation_energy_eV_per_atom": 0.004, "energy_above_hull_meV_per_atom": 7, "cohesive_energy_eV_per_atom": 3.63, "band_gap_eV": 0.0, "states_at_fermi_level_per_eV_per_atom": 0.2, "unenhanced_sommerfeld_coefficient_mJ_per_K2_per_mol_of_atoms": 0.46, "density_g_per_cm3": 8.04, "volume_Å3_per_atom": 13.7, "magnetic_order": "none", "dimensions_of_bonding": 3, "is_polar": false, "nearest_neighbours_Å": {"Cu–As": 2.4}, "neighbours": {"Cu": "3 As (1 at 2.40, 1 at 2.52 and 1 at 2.57 Å) and 8 Cu (4 at 2.57, 2 at 2.60 and 2 at 2.92 Å)", "As": "9 Cu (3 at 2.40, 3 at 2.52 and 3 at 2.57 Å)"}, "lowest_mixture_of_other_formulas": [{"formula": "Cu", "share_of_atoms": 0.725}, {"formula": "CuAs10", "space_group": "P-1", "share_of_atoms": 0.275, "formation_energy_eV_per_atom": -0.011, "structure_is_by_analogy": true}], "energy_above_that_mixture_meV_per_atom": 7}, "measured": ["Measured at an unlisted temperature: a = 9.619 Å (Zeitschrift für Kristallographie 145, 334, 1977; COD 9008266). The relaxed volume is 1.5% smaller. In the measured cell, the relaxed fractional coordinates put every atom within 0.07 Å of its measured place.", "Measured: density 8 g/cm³ (cubic).", "Measured on Cu3As (phase not stated): formation enthalpy -2.8 kcal/mol, or -0.0304 eV/atom (298 K).", "Measured on Cu3As (phase not stated): formation enthalpy -2.8 kcal/mol (298 K).", "Measured: volume 13.91 Å³/atom (diffraction)."], "notes_on_the_results": {"notes": ["Through its 3 As, Cu shares edges with 3 Cu, and corners with 18 Cu (Cu–As–Cu 63 to 165°).", "Learned potentials relaxed some other structures of this formula and put them higher, and DFT didn't calculate them, so one may still be lower. The nearest are in space groups Pm-3m, P6_3/mmc and P-3c1, and are estimated to lie about 45, 45 and 60 meV per atom higher.", "The relaxed crystal is itself among the listed phases, one from the Materials Project, and the Materials Project or the COD lists a sample in its space group.", "No lower state came from starting with parallel spins."]}, "run_times": {"relaxation_and_ground_state": ["The learned potential PET-MAD, first guess at the structure, which DFT may not use (32 atoms): 15 s on 4 vCPUs (AMD EPYC).", "r²SCAN single point, 2 runs (32 atoms): 35 s (3×3×3 k-mesh, spin-polarised) and 44 s (5×5×5 k-mesh, light settings) on 4 vCPUs (AMD EPYC).", "r²SCAN single point, 3 runs (32 atoms): from 21 s to 27 s (both of those: 5×5×5 k-mesh, spin-polarised, light settings) on 16 vCPUs (AMD EPYC), summing to 70 s.", "r²SCAN relaxation (32 atoms, 5×5×5 k-mesh, 4 steps): 25 s on 16 vCPUs (AMD EPYC).", "r²SCAN single point with band energies (32 atoms, 5×5×5 k-mesh, bands at 29 k-points): 29 s on 16 vCPUs (AMD EPYC).", "Together these used 39 vCPU-minutes."]}}